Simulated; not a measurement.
{"formula": "MgHfTeO6", "space_group": "P-31c", "property": "electric field gradients and quadrupole couplings", "method": {"name": "r²SCAN", "program": "dft", "known_error": "In our tests on 74 crystals, 83 quadrupole couplings of various elements lay typically 10% from the measured ones, and within 25% four times in five, though small ones can be far off."}, "notes": ["The gradients are for atoms at rest. Vzz is the tensor's principal value of largest size. A coupling is the size of eQVzz/h, for the isotope's tabulated quadrupole moment Q (Stone, IAEA, INDC(NDS)-0833, 2021).", "Spin–orbit coupling is left out, which can move the gradients at and beside Hf and Te. In our tests it moved some heavy elements' by next to nothing, and Bi's in Bi₂Se₃ by over half.", "The remaining notes are on the crystal's structure and ground state.", "The gap in r²SCAN is typically 20 to 30% too narrow, by our tests."], "values": {"sites": {"Mg": {"Vzz_1e21_V_per_m2": 0.29, "asymmetry": 0.0, "Vzz_axis": "along c", "isotope": "25Mg", "quadrupole_coupling_size_MHz": 1.4, "highest_NQR_line_MHz": 0.42}, "Hf": {"Vzz_1e21_V_per_m2": 24.6, "asymmetry": 0.0, "isotope": "177Hf", "quadrupole_coupling_size_MHz": 2008, "highest_NQR_line_MHz": 430}, "Te": {"Vzz_1e21_V_per_m2": 2.23, "asymmetry": 0.0}, "O": {"Vzz_1e21_V_per_m2": 10.6, "asymmetry": 0.42, "isotope": "17O", "quadrupole_coupling_size_MHz": 6.54, "highest_NQR_line_MHz": 1.9}}}, "structure": {"cell": {"a": 5.253, "c": 8.971}, "sites": [["Mg", "2b", 0, 0, 0], ["Hf", "2c", "1/3", "2/3", 0.25], ["Te", "2d", "2/3", "1/3", 0.25], ["O", "12i", 0.0227, 0.3619, 0.6323]], "relaxed_in": "r²SCAN", "starting_structure": "a calculated one from the Alexandria database"}, "ground_state": {"method": "r²SCAN", "program": "dft", "energy_above_hull_meV_per_atom": 103, "magnetic_order": "none"}, "run_times": {"this_property": ["r²SCAN single point with electric field gradients (18 atoms, 245 k-points): 16 s on 4 vCPUs (AMD EPYC)."]}}